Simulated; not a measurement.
{"title": "The resistivity that dilute F adds to RuSi (CsCl type)", "method": "Plane-wave PAW DFT in our DFT code, at 570 eV with a Fermi–Dirac smearing of 0.1 eV. In a small cell of 64 sites, r²SCAN relaxed each defect from one or more shaken starts with no symmetry, and the lowest end was searched for lower electronic and magnetic states in each functional but LAK, which is run without spin, and only where r²SCAN finds no moment. A moment that gains under 0.01 eV is dropped. That form, and up to two within 0.2 eV of it, were then relaxed with their symmetry held in a large cell of 216 sites at the crystal's own lattice, which chose between them. The resistivity is that of a lone defect in the infinite metal, to all orders in the large cell's self-consistent potential (on 3×3×3 k-points), and is averaged over its equivalent sites and orientations. One at.% is one defect for each 100 of the crystal's atoms. PBEsol, RPBE and LAK take the same structure, scaled to their own volume of the crystal. It's the cold, dilute limit, with no phonons, clusters or Kondo effect, and with no spin–orbit coupling unless that is named.", "our tests": "In our r²SCAN tests on about ten symmetric defects in six good metals, a denser mesh or a smearing of 0.04 eV changed the resistivity by at most 2%, and a cell of half the size by at most 4% (or 5% for one very weak scatterer). On 28 impurities' places, about twice as many fresh starts of the same kinds found nothing lower by more than about 0.01 eV, but other kinds of start often did. The functionals' spread is no bound on the error. Every guest between the sites also had a separate search, which began with it in a host atom's place. That found a lower form for about one in twelve, all in compounds, and their records give that form or tell of it. About half of all the guests between the sites also had a wider search in VASP, which led to a form lower than ours for about 4% of them, so some of the rest probably have one too. Where H, B, C, N, O, F, P, S, Cl or Ar stands for a host atom, it was also searched from farther off that site. That found a lower form or pair at about one site in five, as their records say. Other guests had that search only in a few roomy hosts. About 600 of the searched sites also had a wider search in VASP, which led to a still lower form or pair at about 4% of them, so some of the rest probably have one too.", "lab check": "This method passed its lab check on elemental metals. The main method differed from the measured residual resistivities of 67 solutes and vacancies, in 12 elemental metals, by 30% on average, where our limit for passing is 35%. The 6 vacancies were off by a factor of 1.6 on average (5 too high), and the 12 solutes in cobalt by a factor of 1.6 on average (11 too low). The worst was a magnetic solute, too low by a factor of 4.9 in r²SCAN, but within a quarter in three other functionals. The main method differed from 6 less certain values, among them Ru's only two, by a factor of 2.3 on average. We found no measurement for Rh, Ir or a compound.", "host": {"formula": "RuSi", "structure": "CsCl type", "space group": "Pm-3m (221)", "a, b and c in r²SCAN, Å": [2.914, 2.914, 2.914]}, "defects": [{"defect": "F between the sites", "the added resistivity in the dilute limit, in µΩ·cm per at.%, as a mean over directions": {"r²SCAN": 6.2, "PBEsol": 5.79, "RPBE": 5.85, "LAK": 6.69}, "the methods' range, as % of their mean": 15, "that resistivity from the small cell, in r²SCAN": {"relaxed": 5.09}, "the relaxed defect, in r²SCAN": {"nearest atoms' distances from it, Å (and those of their sites in the perfect crystal)": ["1 Si at 1.57 (0.75)"], "largest move of a host atom, Å": 0.82, "swelling of the crystal at a fixed number of sites, Å³, from the stress": 16.4, "Bader charge, e": -0.97, "host atoms' median Bader charges, e": {"Si": 0.78, "Ru": -0.78}}, "search": {"starts": 5, "of which ended in this form": 5}, "doubts": ["Some of these results are doubtful; see the notes after them."], "notes_on_the_results": {"doubts": ["The small cell's value is 18% lower, so the large one's may not have converged.", "A host atom has moved 0.82 Å from its site, so the name says only how the defect began, and the method is less reliable for it."]}}, {"defect": "F on the Si site", "the added resistivity in the dilute limit, in µΩ·cm per at.%, as a mean over directions": {"r²SCAN": 15.9, "PBEsol": 14.4, "RPBE": 13.6, "LAK": 15.5}, "the methods' range, as % of their mean": 15, "that resistivity from the small cell, in r²SCAN": {"relaxed": 28.9, "with the host's atoms left on their sites": 42.6}, "the relaxed defect, in r²SCAN": {"nearest atoms' distances from it, Å (and those of their sites in the perfect crystal)": ["8 Ru at 2.62 (2.52)", "6 Si at 2.86 (2.91)"], "largest move of a host atom, Å": 0.1, "swelling of the crystal at a fixed number of sites, Å³, from the stress": -3.2, "Bader charge, e": -0.77, "host atoms' median Bader charges, e": {"Si": 0.78, "Ru": -0.77}}, "search": {"starts": 6, "of which ended in this form": 6}, "doubts": ["Some of these results are doubtful; see the notes after them."], "notes_on_the_results": {"doubts": ["The small cell's value is 82% higher, so the large one's may not have converged.", "Its r²SCAN energy of formation is about 0.3 eV lower than in the small cell, and so may not have converged.", "In r²SCAN, PBEsol, RPBE and LAK the program warns that the defect's disturbance fills the supercell."]}}, {"defect": "F on the Ru site", "the added resistivity in the dilute limit, in µΩ·cm per at.%, as a mean over directions": {"r²SCAN": 11.3, "PBEsol": 10.8, "RPBE": 10.8, "LAK": 11.5}, "the methods' range, as % of their mean": 6, "that resistivity from the small cell, in r²SCAN": {"relaxed": 10.5, "with the host's atoms left on their sites": 7.95}, "the relaxed defect, in r²SCAN": {"nearest atoms' distances from it, Å (and those of their sites in the perfect crystal)": ["1 Si at 1.78 (1.89)"], "largest move of a host atom, Å": 0.19, "distance from the site's middle, Å": 0.63, "swelling of the crystal at a fixed number of sites, Å³, from the stress": 0.1, "Bader charge, e": -0.95, "host atoms' median Bader charges, e": {"Si": 0.78, "Ru": -0.77}}, "search": {"starts": 6, "of which ended in this form": 6}}], "where it sits": {"about": "Each place's energy over the lowest one's, in eV, with any host atom that it replaces returned to the crystal. Vibrations are left out, and this doesn't say how much dissolves. The energies depend on the host's chemical potentials, and are given at the two outer bounds, where one of its own point defects costs nothing. A compound that forms a second phase first can stop an eV or more short of either. A functional is left out if those defects lack it, or if in it they would form by themselves. A place that is lowest at both bounds is lowest at any composition, and otherwise these don't settle it. From the small cell to the large one, the difference between the host's two chemical potentials moves in r²SCAN by about 0.8 eV at the bound that is rich in Ru and 0.3 eV at the bound that is rich in Si, so these energies may not have converged.", "at the bound that is rich in Ru": {"between the sites": {"r²SCAN": 2.63, "PBEsol": 2.9, "RPBE": 2.53}, "on the Si site": {"r²SCAN": 0.0, "PBEsol": 0.0, "RPBE": 0.0}, "on the Ru site": {"r²SCAN": 0.64, "PBEsol": 1.35, "RPBE": 1.03}}, "at the bound that is rich in Si": {"between the sites": {"r²SCAN": 2.72, "PBEsol": 3.11, "RPBE": 2.74}, "on the Si site": {"r²SCAN": 0.82, "PBEsol": 1.76, "RPBE": 1.45}, "on the Ru site": {"r²SCAN": 0.0, "PBEsol": 0.0, "RPBE": 0.0}}, "halfway between those": {"between the sites": {"r²SCAN": 2.35, "PBEsol": 2.33, "RPBE": 2.12}, "on the Si site": {"r²SCAN": 0.09, "PBEsol": 0.21, "RPBE": 0.21}, "on the Ru site": {"r²SCAN": 0.0, "PBEsol": 0.0, "RPBE": 0.0}}}, "series": ["The resistivity of F between the sites in conductors for wiring", "The resistivity of foreign atoms between the sites of RuSi (CsCl type)", "The resistivity of F in place of an atom in conductors for wiring", "The resistivity of foreign atoms on the Si site of RuSi (CsCl type)", "The resistivity of foreign atoms on the Ru site of RuSi (CsCl type)"], "structures, in r²SCAN": {"crystal": {"primitive vectors, Å": [[2.9138, 0.0, 0.0], [0.0, 2.9138, 0.0], [0.0, 0.0, 2.9138]], "atoms, Å": ["Si 1.4569 1.4569 1.4569", "Ru 0 0 0"], "supercell, in primitive vectors": [[3, 3, 3], [-3, 3, -3], [-3, -3, 3]]}, "F between the sites": {"place in the crystal, Å": [0.709, 1.457, 1.457], "nearest atoms, from there": ["F 0 0 0", "Si 1.57 0 0", "Ru -0.815 -1.575 -1.575", "Ru -0.815 -1.575 1.575", "Ru -0.815 1.575 -1.575", "Ru -0.815 1.575 1.575", "Si -2.379 0 0", "Si 0.7 0 2.922", "Si 0.7 0 -2.922", "Si 0.7 2.922 0", "Si 0.7 -2.922 0", "Ru 2.232 -1.525 -1.525", "Ru 2.232 1.525 -1.525", "Ru 2.232 -1.525 1.525", "Ru 2.232 1.525 1.525", "Si -2.167 0 2.914", "Si -2.167 2.914 0", "Si -2.167 -2.914 0", "Si -2.167 0 -2.914", "Si 3.928 0 0", "Si 0.729 2.923 -2.923", "Si 0.729 -2.923 2.923", "Si 0.729 -2.923 -2.923", "Si 0.729 2.923 2.923"]}, "F on the Si site": {"place in the crystal, Å": [1.457, 1.457, 1.457], "nearest atoms, from there": ["F 0 0 0", "Ru 1.514 -1.514 -1.514", "Ru 1.514 1.514 -1.514", "Ru 1.514 -1.514 1.514", "Ru -1.514 -1.514 -1.514", "Ru -1.514 -1.514 1.514", "Ru -1.514 1.514 -1.514", "Ru -1.514 1.514 1.514", "Ru 1.514 1.514 1.514", "Si 2.861 0 0", "Si -2.861 0 0", "Si 0 0 2.861", "Si 0 0 -2.861", "Si 0 2.861 0", "Si 0 -2.861 0", "Si 0 2.903 -2.903", "Si 0 -2.903 2.903", "Si 0 -2.903 -2.903", "Si 2.903 2.903 0", "Si 2.903 -2.903 0", "Si 2.903 0 2.903", "Si 2.903 0 -2.903", "Si -2.903 0 2.903", "Si -2.903 2.903 0", "Si 0 2.903 2.903", "Si -2.903 -2.903 0", "Si -2.903 0 -2.903"]}, "F on the Ru site": {"place in the crystal, Å": [0.0, 0.0, 0.0], "nearest atoms, from there": ["F 0.364 -0.364 0.364", "Si -1.348 1.348 -1.348", "Si 1.391 -1.391 1.391", "Si -1.407 1.407 1.42", "Si 1.42 1.407 -1.407", "Si -1.407 -1.42 -1.407", "Si 1.452 -1.452 -1.493", "Si 1.452 1.493 1.452", "Si -1.493 -1.452 1.452", "Ru -2.913 -0.008 0.008", "Ru 0.008 -0.008 -2.913", "Ru 0.008 2.913 0.008", "Ru 3.055 0.052 -0.052", "Ru -0.052 0.052 3.055", "Ru -0.052 -3.055 -0.052", "Ru -0.001 -2.879 2.879", "Ru 2.879 -2.879 -0.001", "Ru 2.879 0.001 2.879", "Ru 0.006 2.908 -2.908", "Ru -2.908 2.908 0.006", "Ru -2.908 -0.006 -2.908", "Ru 0.002 -2.93 -2.94", "Ru 2.93 2.94 0.002", "Ru 2.93 -0.002 -2.94", "Ru -2.94 -0.002 2.93", "Ru 0.002 2.94 2.93", "Ru -2.94 -2.93 0.002"]}}, "run_times": ["r²SCAN relaxation of the perfect crystal in our DFT code (2 atoms): 6 s on 8 vCPUs (AMD EPYC).", "r²SCAN relaxations from several starts, without symmetry, in our DFT code, 3 runs (64 to 65 atoms): 768 to 2,785 s each on 16 vCPUs (AMD EPYC, Intel Xeon 6975P-C, Intel Xeon Platinum 8488C).", "r²SCAN search for lower electronic states in our DFT code, 3 runs (64 to 65 atoms): 270 to 827 s each on 16 vCPUs (AMD EPYC, Intel Xeon 6975P-C).", "PBEsol stresses of the perfect crystal, for its volume, in our DFT code (2 atoms): 8 s on 8 vCPUs (AMD EPYC).", "PBEsol search for lower electronic states in our DFT code, 3 runs (64 to 65 atoms): 76 to 252 s each on 16 vCPUs (AMD EPYC, Intel Xeon 6975P-C).", "RPBE stresses of the perfect crystal, for its volume, in our DFT code (2 atoms): 8 s on 8 vCPUs (AMD EPYC).", "RPBE search for lower electronic states in our DFT code, 3 runs (64 to 65 atoms): 142 to 516 s each on 16 vCPUs (AMD EPYC 9755, Intel Xeon).", "r²SCAN relaxation in our DFT code, 4 runs (216 to 217 atoms): 255 to 996 s each on 16 vCPUs (AMD EPYC, Intel Xeon, Intel Xeon 6975P-C).", "r²SCAN residual resistivity in our DFT code, 8 runs (64 to 217 atoms): 86 to 899 s each on 16 vCPUs (Intel Xeon, Intel Xeon 6975P-C).", "PBEsol residual resistivity in our DFT code, 3 runs (216 to 217 atoms): 440 to 997 s each on 16 vCPUs (AMD EPYC, AMD EPYC 9755, Intel Xeon).", "RPBE residual resistivity in our DFT code, 3 runs (216 to 217 atoms): 239 to 250 s each on 16 vCPUs (AMD EPYC, AMD EPYC 9R45, Intel Xeon).", "LAK stresses of the perfect crystal, for its volume, in our DFT code (2 atoms): 13 s on 8 vCPUs (AMD EPYC).", "LAK residual resistivity in our DFT code, 3 runs (216 to 217 atoms): 206 to 721 s each on 16 vCPUs (AMD EPYC, AMD EPYC 9R45, Intel Xeon 6975P-C).", "r²SCAN single point on the perfect supercell in our DFT code, 2 runs (64 to 216 atoms): 9 to 50 s each on 16 vCPUs (AMD EPYC, Intel Xeon).", "PBEsol single point on the perfect supercell in our DFT code (216 atoms): 47 s on 16 vCPUs (Intel Xeon).", "RPBE single point on the perfect supercell in our DFT code (216 atoms): 43 s on 16 vCPUs (Intel Xeon Platinum 8488C).", "r²SCAN stresses of the perfect crystal, for its volume, in our DFT code (2 atoms): 15 s on 8 vCPUs (AMD EPYC)."]}